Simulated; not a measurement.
{"formula": "Cu2AgZn", "space_group": "Cmcm", "property": "plasma frequency and Fermi velocity", "method": {"name": "r²SCAN", "program": "The DFT code and BoltzTraP2 26.3.1", "known_error": "In our tests on 28 metals, its plasma frequencies missed the measured ones by 13% in the median and were mostly too high, most of all in the magnets Fe and FeSn, at 1.7 and 2.6 times the measured."}, "notes": ["BoltzTraP2 interpolated the bands from 16440 irreducible k-points. The sums over the Fermi surface are at 300 K, without spin–orbit coupling. The plasma frequency is Drude's, unscreened. All electrons are taken to have one mean free path λ, which isn't calculated. Correlations that make electrons heavier are left out."], "structure": {"cell": {"a": 5.327, "b": 9.338, "c": 4.317}, "sites": [["Cu", "8g", 0.2448, 0.0783, 0.25], ["Ag", "4c", 0, 0.3311, 0.25], ["Zn", "4c", 0, 0.8413, 0.25]], "relaxed_in": "r²SCAN", "starting_structure": "a calculated one from the Open Quantum Materials Database"}, "values": {"plasma_frequency_eV": 8.01, "rms_fermi_velocity_1e5_m_per_s": 11.3, "resistivity_times_mean_free_path_1e-16_ohm_m2": 9.06, "lowest_plasma_frequency_eV": 7.2, "highest_plasma_frequency_eV": 9.14, "resistivity_times_mean_free_path_along_best_axis_1e-16_ohm_m2": 7.13, "resistivity_times_mean_free_path_along_worst_axis_1e-16_ohm_m2": 10.8}, "ground_state": {"method": "r²SCAN", "program": "dft", "energy_above_hull_meV_per_atom": 73, "magnetic_order": "none"}, "notes_on_the_results": {"notes": ["The plasma frequency is 9.14 eV along c, 7.56 along a and 7.20 along b, with a root mean square of 8.01. On their own k-mesh, these sums have 0.26 states per eV and atom at the Fermi level.", "The resistivity times λ is 7.13 × 10⁻¹⁶ Ω m² along c, 10.2 along a and 10.8 along b, with a harmonic mean of 9.06."]}, "run_times": {"this_property": ["r²SCAN single point with band energies (8 atoms, 420 k-points, bands at 125 k-points): 34 s on 4 vCPUs (Intel Xeon).", "r²SCAN single point with band energies, 30 runs (8 atoms, 420 k-points): from 7 s (bands at 320 k-points) to 45 s (bands at 1,096 k-points) on 16 vCPUs, summing to 10 min.", "BoltzTraP2, band interpolation and Boltzmann transport, 4 runs (8 atoms): from 10 s (5 bands, 125 irreducible k-points) to 38 s (6 bands, 2,180 irreducible k-points) on 4 vCPUs (AMD EPYC), summing to 74 s.", "BoltzTraP2, band interpolation and Boltzmann transport, 2 runs (8 atoms, 6 bands): 1.9 min (5,917 irreducible k-points) and 20 min (16,440 irreducible k-points) on 32 vCPUs (Intel Xeon).", "Together these used 15 vCPU-hours."]}}